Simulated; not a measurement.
{"formula": "Lu3ScO6", "space_group": "R-3", "property": "point defect", "of": {"defect": "interstitial Sc"}, "method": {"name": "HSE06 supercell at one k-point, with the atoms held where r²SCAN left them after a search in PBEsol, and corrected for its size", "program": "VASP 6.6.1, with our DFT code for the band gap and the permittivities, and pydefect 0.10.1 for the correction"}, "notes": ["Charges from +3 to −3 were calculated, in a supercell of 80 atoms whose images lie 10.8 Å apart. There, at one mean-value k-point, away from Γ, VASP relaxed 19 defect structures with PBEsol, and then, with r²SCAN, the best at each charge that the defect held. A relaxation stops, often at its first step in the second functional, once it is predicted to gain under 4 meV more in the first or 8 meV in the second, and that gain is counted. One that runs out of steps may have up to 50 meV left. The size correction (after Kumagai and Oba) uses a static permittivity of 11.4 to 13.1 by axis.", "Where Sc has a partly filled d or f shell, its levels are less sure, since its structures and spins come from semilocal functionals, and a hybrid too can misplace such a shell.", "Each charge's spin was chosen at a k-point that splits degenerate levels, and in PBEsol unless another came close there, so a higher one may be the true one. Only its likeliest places were calculated, so a lower one may have been missed. Only the nearest neighbours are listed, so longer bonds may be left out.", "The remaining notes are on the crystal's structure and ground state.", "The gap in r²SCAN is typically 20 to 30% too narrow, by our tests."], "caution": "Some of these results are doubtful; see the notes after them.", "values": {"host_band_gap_eV": 5.95, "stable_charges": [3, 2, 1, 0], "transition_levels": [{"charges": "+3/+2", "above_valence_band_eV": 4.05, "below_conduction_band_eV": 1.9}, {"charges": "+2/+1", "above_valence_band_eV": 4.46, "below_conduction_band_eV": 1.49}, {"charges": "+1/0", "above_valence_band_eV": 5.48, "below_conduction_band_eV": 0.48}]}, "structure": {"cell": {"a": 9.266, "c": 10.786}, "sites": [["Lu", "18f", 0.0411, 0.2666, 0.2062], ["Sc", "3a", 0, 0, 0], ["Sc", "3b", 0, 0, 0.5], ["O", "18f", 0.0258, 0.2112, 0.4024], ["O", "18f", 0.0279, 0.1865, 0.8771]], "relaxed_in": "r²SCAN", "starting_structure": "a guess, made by putting other elements into another crystal's structure, and relaxing or resizing it with learned potentials"}, "ground_state": {"method": "r²SCAN", "program": "our DFT code", "energy_above_hull_meV_per_atom": 0, "magnetic_order": "none"}, "notes_on_the_results": {"notes": ["VASP then ran HSE06 on six of the defect's structures and on the perfect cell, with the atoms held. Those are the states that were stable in r²SCAN or might become so, with any other spin that lay lowest in PBEsol but that neither of the two could hold, and the hybrid hasn't tested any other charge. The valence-band top is the perfect cell's highest level, moved by r²SCAN's step from its k-point to the true top, and the gap of 6.0 eV is HSE06's by our DFT code.", "As the Fermi level rises through the gap, the defect's charge goes from +3 to +2, then +1, then 0. (+3/+2) lies 4.05 eV above the valence-band top and 1.90 eV below the conduction-band bottom. (+2/+1) lies 4.46 eV above the valence-band top and 1.49 eV below the conduction-band bottom. (+1/0) lies 5.48 eV above the valence-band top and 0.48 eV below the conduction-band bottom. No negative state was found to be stable in the gap (though the crossing (0/−1) lies only 0.12 eV inside the conduction band).", "Counting from the valence-band top, the study from r²SCAN's energies, in the same gap, has (+3/+2) at 3.92 eV; (+2/+1) at 4.38 eV; (+1/0) at 5.36 eV; (0/−1) at 5.79 eV.", "At a charge of +3, it has 6 O at 2.05 to 2.17 Å. At a charge of +2, with one unpaired electron and 58% of the atoms' spin on one Sc, it has 6 O at 2.05 to 2.22 Å. At a charge of +1, it has 6 O at 2.05 to 2.26 Å, and one Sc atom has moved 0.7 Å away from it. At a charge of 0, with one unpaired electron and 63% of the atoms' spin on one Sc, it has 6 O at 2.09 to 2.29 Å, and one Sc atom has moved 0.7 Å away from it.", "HSE06 often makes so wide a gap too narrow, by a few tenths of an eV or, in the widest, by over 2 eV, so levels may lie further from one edge or both than is given, and one just inside the true gap may be missed."], "on_the_method": {"known_error": "This sort of defect wasn't checked systematically, but donors' levels deeper than 0.1 eV were 0.3 eV from measured ones on average, and anion vacancies' 0.5 eV."}}, "run_times": {"this_property": ["Our DFT code, r²SCAN single point (20 atoms, 54 k-points): 12 s on 4 vCPUs (AMD EPYC).", "Our DFT code, HSE06 single point (20 atoms, 3×3×3 k-mesh): 44 s on 16 vCPUs (AMD EPYC).", "Our DFT code, r²SCAN single point with band energies (20 atoms, 81 k-points, bands at 4 k-points): 15 s on 4 vCPUs (AMD EPYC).", "Our DFT code, r²SCAN DFPT Γ-point phonons, permittivity and Born charges with their ground state (20 atoms, 54 k-points, further k-points of its own for the field's response): 61 s on 16 vCPUs (AMD EPYC).", "pydefect, finite-size charge corrections, 29 runs: 2 to 3 s each on 4 vCPUs, summing to 68 s.", "Its runs, timed or not, include those on the perfect crystal, and the semilocal search for the defect's structures."]}}